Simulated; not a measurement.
{"material": "amorphous SiO₂/largely crystalline HfO₂ with an oxide layer of 75% B and 25% Lu", "family": "dipole layers between amorphous silica and largely crystalline hafnia", "design": {"dopant": "Lu", "codopant": "B", "share": 75}, "added_cations_1e14_per_cm2": {"B": 5.44, "Lu": 1.81}, "method": "Learned potentials made this structure. NEP89 quenched the two films, and PET-MAD relaxed them, and then, with every mass set to 25 u, melted the middle of the stack at 5000 K, held it at 3200 K for 4.5 ps, cooled it to 1400 K in 9 ps and then to 100 K, and relaxed it. r²SCAN at 500 eV (PAW, Γ point, dipole correction) then relaxed it for up to 12 steps, towards 0.12 eV/Å. Atoms tagged 0 stayed where the potentials put them, and those tagged 2 moved as one body. The undoped stacks' and crystalline oxides' values were calculated beforehand in the DFT code, with the same PAW files. A threshold shift is the vacuum step of a blank, which is the same stack with a layer of HfO₂, less this stack's.", "check_against_measurements": "This method missed its check: for six elements, differences between mean shifts were 0.32 V off, where 0.25 was allowed and predicting no change gives 0.44. That supports a large change's direction, and not its size. The other quantities are unchecked. No measured shift was compared for B. No measured shift was compared for Lu.", "limits": "There is no silicon channel, gate metal or fixed charge, and the layer was put at the interface by hand. The potentials have no explicit long-range electrostatics. PET-MAD's energies favour large dipoles more than r²SCAN's do, so it probably exaggerates differences between layers. The slab's free faces can set its gap. The melt's height is fixed by an assumed volume for each oxide, which the added thickness mostly repeats.", "note": "This is one small glass. Its step scatters from glass to glass by 0.6 to 1.2 V, depending on the layer, so only the mean of many is a prediction. A state's shares are as the DFT code divides it among the atoms, and another division would give other shares.", "zero_of_the_shifts": "The blank only adds HfO₂ to HfO₂, which should shift nothing, yet its vacuum step lies 0.26 ± 0.05 V from that of the stack with no layer, for an unknown cause. So the zero of these shifts is unsure by about that much, and those from the blank were mostly more negative than the measured ones. This layer's mean shift is negative from the blank and positive from the stack with no layer, so the calculation doesn't show which way it moves a threshold.", "threshold_shift_of_all_cells_V": {"mean": -0.133, "standard_error": 0.079, "cells": 128, "mean_from_the_stack_with_no_layer": 0.132}, "r2SCAN": {"vacuum_step_hafnia_less_silica_eV": -1.699, "slab_gap_eV": 4.32, "highest_filled_state_shares": {"O": 0.92, "Si": 0.0, "Hf": 0.02, "B": 0.02, "Lu": 0.04}, "lowest_empty_state_shares": {"O": 0.4, "Si": 0.0, "Hf": 0.6, "B": 0.0, "Lu": 0.0}, "threshold_shift_V": 0.683, "largest_force_left_eV_per_angstrom": 0.325, "dopants": {"B": {"effective_coordination_number": 2.91, "oxygen_bond_angstrom": 1.365, "share_of_its_oxygens_on_Si": 0.4, "share_of_its_oxygens_on_Hf": 0.33}, "Lu": {"effective_coordination_number": 4.99, "oxygen_bond_angstrom": 2.182, "share_of_its_oxygens_on_Si": 0.42, "share_of_its_oxygens_on_Hf": 0.33}}, "Si_O_Si_bridges": 42, "oxygens_on_one_Si": 12, "O_O_bonds": 0}, "structure_from_the_learned_potentials": {"cell_angstrom": [10.5, 10.5, 29.0], "elements": "O Si O O O Si Si Si Si O O Si O O O O Si O O O O O O Si O Si O O O O O Si O O O O Si O O Si O O Si O Si Si O O O Si Si Si Si O Si Si O Si O O O Si Si O O O O O O O O O O Hf O O O Hf Hf Hf O O O Hf O O O O Hf Hf Hf Hf O Hf Hf O O O O O Hf Hf O O O Hf Hf Hf O O O O O O O Hf O O O O O O O Hf O O Hf Hf Hf O O Hf O O O O Hf O O O O O O Hf O O B O B O B O O B B O Lu O B O Lu O O O", "tags": "10011101111111000001100011010111011110101011100001010001110100000111000122221112212121111111212211222121222122221112111221121212211122112211221211111111111111111111", "positions_angstrom": [[4.475, 9.443, 12.043], [4.524, 10.298, 5.983], [1.972, 4.996, 6.528], [3.285, 0.006, 9.969], [3.997, 4.162, 11.022], [4.579, 0.383, 16.25], [3.104, 3.962, 7.099], [1.599, 6.666, 13.962], [5.877, 9.143, 11.271], [0.75, 8.283, 10.558], [8.863, 3.858, 13.631], [0.651, 8.992, 12.007], [3.542, 1.419, 12.328], [9.533, 3.882, 11.095], [4.598, 0.019, 7.621], [3.506, 0.895, 5.319], [0.924, 6.164, 6.994], [7.426, 4.479, 6.376], [9.435, 8.549, 8.692], [2.585, 5.874, 12.915], [7.036, 10.175, 11.703], [1.912, 10.171, 6.924], [0.801, 6.593, 8.563], [9.848, 1.529, 6.327], [1.975, 9.565, 16.842], [9.724, 6.409, 15.45], [3.828, 8.836, 5.758], [8.674, 1.636, 12.181], [4.62, 3.964, 6.432], [3.112, 0.495, 15.414], [5.111, 6.169, 10.003], [10.334, 7.47, 9.513], [3.237, 8.404, 8.277], [5.599, 10.102, 15.275], [8.961, 10.274, 15.133], [5.214, 5.693, 12.648], [3.313, 0.039, 11.609], [7.57, 10.186, 7.576], [0.529, 2.601, 12.888], [2.565, 8.672, 6.803], [9.67, 9.662, 12.169], [9.697, 3.078, 6.733], [9.554, 2.985, 12.458], [6.515, 7.697, 11.625], [6.065, 6.19, 11.339], [2.15, 1.126, 6.202], [9.974, 0.565, 7.64], [9.91, 5.659, 6.61], [6.497, 2.114, 6.963], [4.64, 4.689, 9.525], [7.138, 0.727, 6.392], [8.56, 0.187, 11.513], [8.919, 4.444, 7.082], [8.658, 4.427, 8.7], [4.135, 9.626, 8.905], [8.705, 4.958, 10.242], [5.491, 9.161, 9.682], [3.824, 4.844, 12.542], [6.092, 4.233, 8.578], [0.989, 7.918, 13.144], [2.488, 2.455, 7.098], [8.942, 10.105, 8.458], [6.124, 3.7, 7.035], [1.508, 7.546, 6.32], [8.492, 1.073, 5.547], [7.282, 5.175, 11.018], [8.808, 0.274, 9.914], [9.371, 6.437, 10.285], [3.309, 4.565, 8.564], [6.03, 0.002, 5.447], [0.724, 1.404, 5.47], [4.997, 1.879, 16.569], [3.647, 2.66, 21.863], [5.397, 3.776, 22.144], [0.15, 5.186, 21.662], [5.39, 5.147, 23.613], [1.832, 4.06, 19.957], [7.189, 0.228, 19.551], [7.02, 5.321, 19.475], [7.15, 1.193, 23.253], [7.148, 10.437, 21.672], [2.458, 3.268, 15.842], [1.896, 10.397, 23.625], [5.344, 2.74, 18.379], [7.144, 7.91, 21.854], [5.375, 9.213, 19.969], [1.528, 6.502, 19.111], [0.018, 8.907, 18.116], [1.659, 7.67, 17.296], [3.796, 0.063, 19.562], [0.048, 5.199, 19.545], [1.998, 3.092, 17.932], [3.635, 5.187, 21.662], [9.201, 2.445, 18.261], [8.901, 3.775, 22.147], [8.894, 5.15, 23.614], [9.497, 1.652, 16.423], [5.478, 3.996, 20.073], [8.902, 10.398, 23.624], [5.398, 10.398, 23.627], [5.395, 9.028, 22.154], [3.474, 5.673, 19.505], [3.644, 10.436, 21.67], [3.677, 4.281, 18.146], [0.15, 2.66, 21.864], [3.641, 6.438, 23.248], [1.898, 3.778, 22.15], [0.17, 10.344, 19.533], [0.149, 10.438, 21.666], [0.143, 7.912, 21.857], [5.401, 2.34, 23.673], [1.89, 7.591, 23.677], [8.807, 3.913, 19.863], [5.35, 6.54, 19.637], [5.441, 1.26, 19.855], [3.648, 1.191, 23.253], [6.58, 4.3, 17.775], [2.006, 9.589, 19.988], [8.914, 6.452, 19.665], [1.9, 2.34, 23.681], [5.395, 7.588, 23.675], [8.37, 5.519, 15.32], [6.689, 4.088, 14.639], [7.142, 6.441, 23.243], [1.806, 10.119, 12.143], [7.14, 5.186, 21.658], [5.469, 8.072, 18.175], [8.895, 9.028, 22.15], [0.149, 1.189, 23.254], [7.24, 1.822, 18.242], [3.29, 1.754, 18.654], [8.776, 7.946, 18.365], [7.151, 2.661, 21.86], [8.891, 7.59, 23.674], [7.114, 6.772, 17.856], [0.113, 3.993, 17.915], [1.893, 9.028, 22.151], [3.643, 7.911, 21.863], [9.039, 1.116, 19.763], [4.488, 9.979, 17.644], [1.894, 5.148, 23.624], [8.898, 2.341, 23.68], [8.874, 9.168, 20.043], [0.143, 6.442, 23.247], [0.661, 1.518, 18.501], [7.315, 8.598, 14.674], [8.603, 8.981, 14.914], [0.786, 0.523, 15.286], [9.884, 0.644, 15.645], [7.253, 9.319, 18.057], [7.951, 4.387, 14.458], [2.126, 7.155, 15.425], [5.571, 7.834, 16.061], [3.413, 4.062, 15.187], [1.912, 10.466, 15.89], [10.163, 6.623, 17.03], [6.119, 5.535, 16.037], [0.308, 5.761, 14.44], [6.135, 8.85, 15.339], [3.53, 3.728, 13.758], [2.197, 1.945, 13.806], [3.553, 7.307, 18.062], [9.522, 7.985, 15.051], [4.148, 5.038, 15.658]]}, "structure_after_r2SCAN": {"cell_angstrom": [10.5, 10.5, 29.0], "elements": "O Si O O O Si Si Si Si O O Si O O O O Si O O O O O O Si O Si O O O O O Si O O O O Si O O Si O O Si O Si Si O O O Si Si Si Si O Si Si O Si O O O Si Si O O O O O O O O O O Hf O O O Hf Hf Hf O O O Hf O O O O Hf Hf Hf Hf O Hf Hf O O O O O Hf Hf O O O Hf Hf Hf O O O O O O O Hf O O O O O O O Hf O O Hf Hf Hf O O Hf O O O O Hf O O O O O O Hf O O B O B O B O O B B O Lu O B O Lu O O O", "tags": "10011101111111000001100011010111011110101011100001010001110100000111000122221112212121111111212211222121222122221112111221121212211122112211221211111111111111111111", "positions_angstrom": [[4.538, 9.26, 11.989], [4.524, 10.298, 5.983], [1.972, 4.996, 6.528], [3.27, -0.048, 9.979], [4.086, 4.168, 10.928], [5.048, 0.202, 15.781], [3.104, 3.962, 7.099], [1.748, 6.723, 13.806], [5.956, 9.097, 11.204], [0.823, 8.31, 10.505], [9.464, 3.582, 13.674], [0.691, 8.993, 11.956], [3.783, 1.279, 12.268], [9.659, 3.878, 11.053], [4.598, 0.019, 7.621], [3.506, 0.895, 5.319], [0.924, 6.164, 6.994], [7.426, 4.479, 6.376], [9.435, 8.549, 8.692], [2.729, 6.001, 12.725], [7.059, 10.169, 11.686], [1.912, 10.171, 6.924], [0.801, 6.593, 8.563], [9.848, 1.529, 6.327], [2.506, 9.587, 16.868], [10.094, 6.03, 15.524], [3.828, 8.836, 5.758], [8.728, 1.631, 12.123], [4.62, 3.964, 6.432], [3.514, 0.248, 15.097], [5.18, 6.188, 9.939], [10.356, 7.486, 9.507], [3.237, 8.404, 8.277], [5.996, 9.889, 14.755], [9.516, 9.846, 14.877], [5.315, 5.714, 12.565], [3.42, -0.097, 11.601], [7.57, 10.186, 7.576], [0.789, 2.286, 12.442], [2.565, 8.672, 6.803], [9.732, 9.683, 12.075], [9.697, 3.078, 6.733], [9.812, 2.828, 12.285], [6.665, 7.675, 11.496], [6.171, 6.176, 11.248], [2.15, 1.126, 6.202], [9.974, 0.565, 7.64], [9.91, 5.659, 6.61], [6.497, 2.114, 6.963], [4.682, 4.712, 9.458], [7.138, 0.727, 6.392], [8.576, 0.18, 11.476], [8.919, 4.444, 7.082], [8.658, 4.427, 8.7], [4.135, 9.626, 8.905], [8.789, 4.947, 10.231], [5.526, 9.182, 9.636], [3.917, 4.9, 12.391], [6.092, 4.233, 8.578], [0.841, 7.853, 13.09], [2.488, 2.455, 7.098], [8.942, 10.105, 8.458], [6.124, 3.7, 7.035], [1.508, 7.546, 6.32], [8.492, 1.073, 5.547], [7.359, 5.127, 10.981], [8.789, 0.296, 9.886], [9.433, 6.438, 10.309], [3.309, 4.565, 8.564], [6.03, 0.002, 5.447], [0.724, 1.404, 5.47], [5.442, 1.708, 16.077], [3.999, 2.42, 21.398], [5.749, 3.537, 21.679], [0.503, 4.947, 21.197], [5.743, 4.908, 23.148], [2.153, 3.844, 19.519], [7.509, 0.015, 19.106], [7.386, 5.095, 19.022], [7.502, 0.954, 22.789], [7.5, 10.197, 21.207], [2.725, 3.112, 15.574], [2.248, 10.158, 23.161], [5.677, 2.514, 17.939], [7.497, 7.671, 21.39], [5.739, 8.989, 19.506], [1.983, 6.357, 18.888], [0.344, 8.76, 17.641], [2.068, 7.624, 17.145], [4.13, -0.211, 19.043], [0.395, 5.067, 19.04], [2.338, 2.887, 17.64], [3.988, 4.948, 21.197], [9.546, 2.233, 17.896], [9.253, 3.536, 21.682], [9.246, 4.911, 23.149], [9.818, 1.321, 16.117], [5.846, 3.77, 19.63], [9.255, 10.158, 23.159], [5.75, 10.159, 23.162], [5.747, 8.789, 21.689], [3.891, 5.482, 19.12], [3.996, 10.196, 21.205], [4.031, 4.072, 17.781], [0.502, 2.421, 21.4], [3.993, 6.199, 22.783], [2.25, 3.538, 21.686], [0.511, 10.137, 19.115], [0.501, 10.198, 21.201], [0.496, 7.672, 21.393], [5.753, 2.101, 23.208], [2.242, 7.351, 23.212], [9.173, 3.716, 19.426], [5.754, 6.336, 19.216], [5.746, 1.015, 19.406], [4.001, 0.952, 22.789], [6.876, 4.096, 17.327], [2.342, 9.293, 19.538], [9.234, 6.257, 19.255], [2.252, 2.101, 23.216], [5.748, 7.348, 23.211], [8.837, 5.032, 15.426], [7.143, 4.12, 14.112], [7.495, 6.201, 22.778], [1.936, 10.007, 12.212], [7.492, 4.947, 21.193], [5.884, 7.868, 17.728], [9.248, 8.789, 21.685], [0.502, 0.95, 22.789], [7.582, 1.635, 17.855], [3.669, 1.502, 18.161], [9.126, 7.748, 17.912], [7.504, 2.422, 21.395], [9.243, 7.351, 23.21], [7.477, 6.554, 17.42], [0.448, 3.749, 17.488], [2.246, 8.789, 21.686], [3.995, 7.672, 21.398], [9.365, 0.883, 19.36], [5.04, 9.806, 17.177], [2.246, 4.909, 23.159], [9.251, 2.102, 23.216], [9.231, 8.944, 19.586], [0.496, 6.203, 22.782], [1.017, 1.339, 18.201], [7.729, 8.415, 14.176], [8.926, 8.646, 14.786], [1.219, 0.26, 15.14], [10.316, 0.302, 15.434], [7.641, 9.124, 17.595], [8.445, 4.164, 14.311], [2.338, 7.317, 15.198], [5.973, 7.634, 15.582], [3.611, 3.964, 14.914], [2.386, 10.294, 15.748], [10.723, 6.243, 17.028], [6.421, 5.362, 15.615], [0.642, 5.654, 14.372], [6.524, 8.636, 14.836], [3.57, 3.724, 13.494], [2.362, 1.812, 13.633], [3.966, 7.166, 17.694], [9.507, 7.584, 15.485], [4.405, 4.908, 15.358]]}, "run_times": ["melt and quench of 2 cells with the learned potential PET-MAD, 64 runs (164 atoms): 1,990 to 3,538 s each on 4 vCPUs (AMD EPYC, Intel Xeon).", "r²SCAN relaxation, 128 runs (164 atoms): 103 to 1,039 s each on 16 vCPUs (AMD EPYC, Intel Xeon).", "HSE06 single point, 4 runs (164 atoms): 439 to 869 s each on 16 vCPUs (AMD EPYC, Intel Xeon)."]}